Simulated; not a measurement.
{"formula": "ZnInGaTe3S", "space_group": "P1", "property": "relaxed structure and formation energy", "method": {"name": "r²SCAN+rVV10", "program": "dft", "known_error": "On compounds with a large volume per atom in our tests, it missed measured formation enthalpies by 0.06 eV per atom and volumes by 1.7% on average. Its competing phases and elements may have used any of our builds. Put on one zero, their energies agreed within 0.13 meV per atom in nine of ten, but about one magnetic run in fifty ended in another state."}, "notes": ["A learned potential took the relaxation's first steps, and DFT finished it. No distortion of lower symmetry was looked for, except any that an order of spins or orbitals brings, so the crystal may be unstable against one.", "The values with spin–orbit coupling rest on a further run, with no atom moved. All the others leave it out.", "The hull is built from a list of measured and predicted phases of these elements, in the same method. Most of those were relaxed by a learned potential and then loosely by DFT, which in a few left the potential's cell as it was.", "A label such as Te1 counts that element's sites, in the structure's order.", "Our list of phases has no other structure of this formula, so none was compared.", "The gap in r²SCAN+rVV10 is typically 20 to 30% too narrow, by our tests.", "With spin–orbit coupling a gap in r²SCAN+rVV10 is usually too narrow, so it needn't be nearer the real one than the gap without."], "structure": {"cell": {"a": 5.995, "b": 6.001, "c": 7.109, "alpha": 113.42, "beta": 114.85, "gamma": 91.76}, "sites": [["Zn", "1a", 0, 0, 0], ["In", "1a", 0.4643, 0.4659, 0.9935], ["Ga", "1a", 0.6971, 0.2379, 0.473], ["Te", "1a", 0.0894, 0.6189, 0.7099], ["Te", "1a", 0.581, 0.062, 0.7119], ["Te", "1a", 0.8795, 0.8778, 0.2706], ["S", "1a", 0.3517, 0.3422, 0.2478]], "relaxed_in": "r²SCAN+rVV10", "before_relaxation": {"source": "a calculated one from the Open Quantum Materials Database", "space_group": "P1", "cell": {"a": 6.068, "b": 6.072, "c": 7.205, "alpha": 113.07, "beta": 114.84, "gamma": 91.93}, "sites": [["Zn", "1a", 0, 0, 0], ["In", "1a", 0.4644, 0.4673, 0.9943], ["Ga", "1a", 0.6988, 0.2381, 0.4739], ["Te", "1a", 0.0907, 0.6216, 0.7095], ["Te", "1a", 0.5791, 0.0624, 0.713], ["Te", "1a", 0.8817, 0.8773, 0.2731], ["S", "1a", 0.3522, 0.3423, 0.2483]]}}, "values": {"formation_energy_eV_per_atom": -0.533, "energy_above_hull_meV_per_atom": 39, "cohesive_energy_eV_per_atom": 3.1, "band_gap_eV": 1.48, "gap_is_direct": false, "least_direct_gap_eV": 1.52, "density_g_per_cm3": 5.34, "volume_Å3_per_atom": 29.55, "magnetic_order": "none", "formation_energy_with_spin_orbit_eV_per_atom": -0.527, "band_gap_with_spin_orbit_eV": 1.3, "least_direct_gap_with_spin_orbit_eV": 1.35, "dimensions_of_bonding": 3, "is_polar": true, "nearest_neighbours_Å": {"Ga–S": 2.31, "Zn–S": 2.35, "In–S": 2.52, "Ga–Te": 2.62}, "neighbours": {"Zn": "1 S at 2.35 Å and 3 Te (1 at 2.64 and 2 at 2.65 Å) [ZnSTe₃ tetrahedron, angles 102 to 118°]", "In": "1 S at 2.52 Å and 3 Te (1 at 2.78, 1 at 2.79 and 1 at 2.80 Å) [InSTe₃ tetrahedron, angles 105 to 115°]", "Ga": "1 S at 2.31 Å and 3 Te (2 at 2.62 and 1 at 2.63 Å) [GaSTe₃ tetrahedron, angles 101 to 120°]", "Te1, Te2 and Te3": "1 Ga at 2.62 to 2.63 Å, 1 Zn at 2.64 to 2.65 Å and 1 In at 2.78 to 2.80 Å", "S": "1 Ga at 2.31 Å, 1 Zn at 2.35 Å and 1 In at 2.52 Å"}, "shortest_distances_of_other_pairs_Å": {"Zn–Ga": 3.85, "In–Ga": 3.91, "Zn–In": 3.91}, "lowest_mixture_of_other_formulas": [{"formula": "ZnIn2Te4", "space_group": "I-4", "share_of_atoms": 0.5, "formation_energy_eV_per_atom": -0.473, "structure_is_from": "the Materials Project"}, {"formula": "ZnGa2S4", "space_group": "I-4", "share_of_atoms": 0.25, "formation_energy_eV_per_atom": -0.893, "structure_is_from": "the Materials Project"}, {"formula": "ZnGa2Te4", "space_group": "I-4", "share_of_atoms": 0.25, "formation_energy_eV_per_atom": -0.447, "structure_is_from": "the Materials Project"}], "energy_above_that_mixture_meV_per_atom": 39}, "notes_on_the_results": {"notes": ["Through its 3 Te and 1 S, Zn shares corners with 4 In and 4 Ga. Through its 3 Te and 1 S, In shares corners with 4 Zn and 4 Ga. Through its 3 Te and 1 S, Ga shares corners with 4 Zn and 4 In.", "The formation energy is relative to hcp Zn, fcc In, α-Ga, trigonal Te and orthorhombic S₈.", "No moments survive from a start with parallel spins.", "The band gap is indirect, from Γ to the zone-boundary point k = (0.5, 0.5, −0.5). The least direct gap lies at Γ. Here k is in the reciprocal axes of the conventional cell."]}, "run_times": {"relaxation_and_ground_state": ["The learned potential PET-MAD, first guess at the structure, which DFT may not use (7 atoms): 9 s on 4 vCPUs (Intel Xeon).", "r²SCAN+rVV10 single point, 2 runs (7 atoms): 12 s (36 k-points) and 40 s (4×4×4 k-mesh, spin-polarised) on 4 vCPUs (AMD EPYC).", "r²SCAN+rVV10 single point (7 atoms, 210 k-points): 15 s on 16 vCPUs (AMD EPYC).", "r²SCAN+rVV10 relaxation (7 atoms, 4×4×4 k-mesh, 6 steps): 13 s on 16 vCPUs (AMD EPYC).", "r²SCAN+rVV10 single point with band energies (7 atoms, 4×4×4 k-mesh, bands at 196 k-points): 13 s on 16 vCPUs (AMD EPYC).", "r²SCAN+rVV10 single point with band energies (7 atoms, 4×4×4 k-mesh, bands at 14 k-points): 21 s on 4 vCPUs (AMD EPYC).", "r²SCAN+rVV10+SOC single point with band energies, 2 runs (7 atoms, 36 k-points): 14 s (bands at 11 k-points) and 16 s (with a search for the band edges over many further k-points) on 16 vCPUs (AMD EPYC).", "Together these used 24 vCPU-minutes."]}}